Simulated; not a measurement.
{"formula": "Mg4VPd15", "space_group": "P4/mmm", "property": "relaxed structure and formation energy", "method": {"name": "r²SCAN", "program": "dft", "known_error": "On magnetic metals in our tests, it missed measured formation enthalpies by 0.08 eV per atom and volumes by 2% on average. Its competing phases and elements may have used any of our builds. Put on one zero, their energies agreed within 0.13 meV per atom in nine of ten, but about one magnetic run in fifty ended in another state."}, "notes": ["A learned potential took the relaxation's first steps, and DFT finished it. No distortion of lower symmetry was looked for, except any that an order of spins or orbitals brings, so the crystal may be unstable against one.", "The hull is built from a list of measured and predicted phases of these elements, in the same method. Most of those were relaxed by a learned potential and then loosely by DFT, which in a few left the potential's cell as it was.", "In our tests the cohesive energies of 22 transition metals missed by 0.4 eV per atom on average, and a compound carries its elements' errors in proportion.", "The states at the Fermi level are averaged over about 0.1 eV.", "A label such as Mg1 counts that element's sites, in the structure's order.", "The formation energy is relative to hcp Mg, bcc V and fcc Pd (ferromagnetic in r²SCAN, unlike the real metal; the moments lower that metal by about 10 meV per Pd atom).", "Our list of phases has no other structure of this formula, so none was compared.", "r²SCAN can give a metal moments that are too large, or that the real one lacks, and can choose the wrong order."], "values": {"formation_energy_eV_per_atom": -0.434, "energy_above_hull_meV_per_atom": 9, "cohesive_energy_eV_per_atom": 4.08, "band_gap_eV": 0.0, "states_at_fermi_level_per_eV_per_atom": 0.89, "unenhanced_sommerfeld_coefficient_mJ_per_K2_per_mol_of_atoms": 2.09, "density_g_per_cm3": 9.63, "volume_Å3_per_atom": 15.04, "magnetic_order": "antiferromagnetic", "kind_of_order_is_decided_in_this_method": true, "net_moment_μB_per_formula_unit": 0.0, "dimensions_of_bonding": 3, "is_polar": false, "nearest_neighbours_Å": {"Pd–Pd": 2.71, "V–Pd": 2.71, "Mg–Pd": 2.77}, "neighbours": {"Mg1 and Mg2": "12 Pd at 2.77 to 2.82 Å [cuboctahedron]", "V": "12 Pd (8 at 2.71 and 4 at 2.77 Å) [cuboctahedron]", "Pd1": "8 Pd at 2.71 Å and 4 V at 2.77 Å [cuboctahedron]", "Pd2, Pd3, Pd4 and Pd6": "8 Pd at 2.77 to 2.80 Å and 4 Mg at 2.77 to 2.79 Å [cuboctahedron]", "Pd5": "2 V at 2.71 Å, 8 Pd (2 at 2.71, 4 at 2.77 and 2 at 2.80 Å) and 2 Mg at 2.82 Å [cuboctahedron]"}, "shortest_distances_of_other_pairs_Å": {"Mg–V": 3.91, "Mg–Mg": 3.91, "V–V": 3.91}, "lowest_mixture_of_other_formulas": [{"formula": "MgPd3", "space_group": "I4/mmm", "share_of_atoms": 0.6, "formation_energy_eV_per_atom": -0.471, "structure_is_from": "the Materials Project"}, {"formula": "MgVPd6", "space_group": "P4/mmm", "share_of_atoms": 0.4, "formation_energy_eV_per_atom": -0.4, "structure_is_from": "Alexandria"}], "energy_above_that_mixture_meV_per_atom": 9}, "structure": {"cell": {"a": 3.912, "c": 19.653}, "sites": [["Mg", "2g", 0, 0, 0.1987], ["Mg", "2g", 0, 0, 0.3988], ["V", "1a", 0, 0, 0], ["Pd", "1c", 0.5, 0.5, 0], ["Pd", "2e", 0, 0.5, 0.5], ["Pd", "2h", 0.5, 0.5, 0.1972], ["Pd", "2h", 0.5, 0.5, 0.3996], ["Pd", "4i", 0, 0.5, 0.0955], ["Pd", "4i", 0, 0.5, 0.2985]], "relaxed_in": "r²SCAN", "before_relaxation": {"source": "a calculated one from the Alexandria database", "space_group": "P4/mmm", "cell": {"a": 3.946, "c": 19.803}, "sites": [["Mg", "2g", 0, 0, 0.1978], ["Mg", "2g", 0, 0, 0.3984], ["V", "1a", 0, 0, 0], ["Pd", "1c", 0.5, 0.5, 0], ["Pd", "2e", 0, 0.5, 0.5], ["Pd", "2h", 0.5, 0.5, 0.1964], ["Pd", "2h", 0.5, 0.5, 0.3996], ["Pd", "4i", 0, 0.5, 0.094], ["Pd", "4i", 0, 0.5, 0.2981]]}}, "notes_on_the_results": {"notes": ["The relaxed crystal is itself among the listed phases, one from Alexandria."]}, "run_times": {"relaxation_and_ground_state": ["The learned potential PET-OMat, first guess at the structure, which DFT may not use (20 atoms): 10 s on 4 vCPUs (AMD EPYC).", "r²SCAN single point, 3 runs (20 atoms): from 11 s (128 k-points, light settings) to 41 s (32 k-points, spin-polarised) on 4 vCPUs, summing to 72 s.", "r²SCAN single point, 12 runs (spin-polarised): from 11 s (20 atoms, 162 k-points, light settings) to 85 s (20 atoms, 864 k-points) on 16 vCPUs, summing to 7.9 min.", "r²SCAN relaxation, 4 runs (spin-polarised): from 18 s (20 atoms, 128 k-points, 5 steps) to 2.5 min (20 atoms, 864 k-points, 4 steps) on 16 vCPUs, summing to 4.3 min.", "r²SCAN single point with band energies (40 atoms, 200 k-points, bands at 60 k-points, spin-polarised): 2.2 min on 16 vCPUs (Intel Xeon).", "Together these used 3.9 vCPU-hours."]}}